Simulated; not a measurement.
{"formula": "Ba2AgAuAs2", "space_group": "P-6m2", "property": "relaxed structure and formation energy", "method": {"name": "r²SCAN+rVV10", "program": "dft"}, "notes": ["A learned potential took the relaxation's first steps, and DFT finished it. No distortion of lower symmetry was looked for, except any that an order of spins or orbitals brings, so the crystal may be unstable against one.", "The values with spin–orbit coupling rest on a further run, with no atom moved. All the others leave it out.", "The hull is built from a list of measured and predicted phases of these elements, in the same method. Most of those were relaxed by a learned potential and then loosely by DFT, which in a few left the potential's cell as it was.", "In our tests the cohesive energies of 22 transition metals missed by 0.4 eV per atom on average, and a compound carries its elements' errors in proportion.", "A label such as As1 counts that element's sites, in the structure's order.", "The formation energy is relative to bcc Ba, fcc Ag, fcc Au and grey As.", "Our list of phases has no other structure of this formula, so none was compared."], "caution": "Some of these results are doubtful; see the notes after them.", "structure": {"cell": {"a": 4.578, "c": 8.975}, "sites": [["Ba", "2g", 0, 0, 0.2506], ["Ag", "1c", "1/3", "2/3", 0], ["Au", "1f", "2/3", "1/3", 0.5], ["As", "1d", "1/3", "2/3", 0.5], ["As", "1e", "2/3", "1/3", 0]], "relaxed_in": "r²SCAN+rVV10", "before_relaxation": {"source": "a calculated one from the Open Quantum Materials Database", "space_group": "P-6m2", "cell": {"a": 4.642, "c": 9.066}, "sites": [["Ba", "2g", 0, 0, 0.2501], ["Ag", "1c", "1/3", "2/3", 0], ["Au", "1f", "2/3", "1/3", 0.5], ["As", "1d", "1/3", "2/3", 0.5], ["As", "1e", "2/3", "1/3", 0]]}}, "values": {"formation_energy_eV_per_atom": -1.013, "energy_above_hull_meV_per_atom": 1, "cohesive_energy_eV_per_atom": 3.94, "band_gap_eV": 0.0, "states_at_fermi_level_per_eV_per_atom": 0.017, "unenhanced_sommerfeld_coefficient_mJ_per_K2_per_mol_of_atoms": 0.04, "density_g_per_cm3": 7.44, "volume_Å3_per_atom": 27.15, "magnetic_order": "none", "formation_energy_with_spin_orbit_eV_per_atom": -1.014, "band_gap_with_spin_orbit_eV": 0.0, "states_at_fermi_level_with_spin_orbit_per_eV_per_atom": 0.016, "dimensions_of_bonding": 3, "is_polar": false, "nearest_neighbours_Å": {"Ag–As": 2.64, "Au–As": 2.64, "Ba–Au": 3.46}, "neighbours": {"Ba": "3 Au at 3.46 Å, 6 As (3 at 3.46 and 3 at 3.47 Å) and 3 Ag at 3.47 Å [BaAs₆ octahedron, angles 83 to 97°]", "Ag": "3 As at 2.64 Å and 6 Ba at 3.47 Å [AgAs₃ trigonal plane]", "Au": "3 As at 2.64 Å and 6 Ba at 3.46 Å [AuAs₃ trigonal plane]", "As1": "3 Au at 2.64 Å and 6 Ba at 3.46 Å", "As2": "3 Ag at 2.64 Å and 6 Ba at 3.47 Å"}, "lowest_mixture_of_other_formulas": [{"formula": "BaAgAs", "space_group": "P6_3/mmc", "share_of_atoms": 0.5, "formation_energy_eV_per_atom": -0.948, "structure_is_from": "the Materials Project"}, {"formula": "BaAuAs", "space_group": "P6_3/mmc", "share_of_atoms": 0.5, "formation_energy_eV_per_atom": -1.08, "structure_is_from": "the Materials Project"}], "energy_above_that_mixture_meV_per_atom": 1}, "notes_on_the_results": {"notes": ["The states at the Fermi level are averaged over about 0.1 eV. The mesh of k-points doesn't resolve so few, so they and the Sommerfeld coefficient are only rough.", "Through its 6 As, Ba shares faces with 2 Ba, edges with 6 Ba, 3 Ag and 3 Au, and corners with 12 Ba (Ba–As–Ba 135°), 3 Ag and 3 Au. Through its 3 As, Ag shares edges with 6 Ba, and corners with 6 Ba and 6 Ag (Ag–As–Ag 120°). Through its 3 As, Au shares edges with 6 Ba, and corners with 6 Ba and 6 Au (Au–As–Au 120°).", "No lower state came from starting with parallel spins.", "It has no gap, as the valence and conduction bands overlap, by at least 0.33 eV.", "With spin–orbit coupling it has no gap, as the valence and conduction bands overlap by at least 0.24 eV. Without it there is none, as they overlap by at least 0.33 eV. The two overlaps come from different k-points, so a change in them needn't all be the coupling's."], "on_the_method": {"known_error": "On compounds with a large volume per atom in our tests, it missed measured formation enthalpies by 0.06 eV per atom and volumes by 1.7% on average. Its competing phases and elements may have used any of our builds. Put on one zero, their energies agreed within 0.13 meV per atom in nine of ten, but about one magnetic run in fifty ended in another state."}}, "run_times": {"relaxation_and_ground_state": ["The learned potential PET-MAD, first guess at the structure, which DFT may not use (6 atoms): 9 s on 4 vCPUs (AMD EPYC).", "r²SCAN+rVV10 single point, 5 runs (6 atoms): from 9 s (256 k-points, light settings) to 18 s (726 k-points) on 4 vCPUs (AMD EPYC), summing to 65 s.", "r²SCAN+rVV10 relaxation (6 atoms, 256 k-points, 5 steps): 21 s on 4 vCPUs (AMD EPYC).", "r²SCAN+rVV10 single point with band energies, 2 runs (6 atoms, 405 k-points): 10 s (bands at 128 k-points) and 12 s (bands at 372 k-points) on 16 vCPUs (AMD EPYC).", "r²SCAN+rVV10 single point with band energies (6 atoms, 405 k-points, bands at 6 k-points): 14 s on 4 vCPUs (AMD EPYC).", "r²SCAN+rVV10 single point with density of states (6 atoms, 196 k-points, 1,568-point k-mesh for the density of states): 23 s on 4 vCPUs (AMD EPYC).", "r²SCAN+rVV10+SOC single point with density of states (6 atoms, 196 k-points, 1,568-point k-mesh for the density of states): 29 s on 16 vCPUs (AMD EPYC).", "r²SCAN+rVV10+SOC single point with band energies (6 atoms, 196 k-points, bands at 9 k-points): 10 s on 16 vCPUs (AMD EPYC).", "Together these used 25 vCPU-minutes."]}}